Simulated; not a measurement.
{"formula": "C8H2Cl2O4Zn", "space_group": "P2_1/c", "property": "band gap", "method": {"name": "HSE06, without phonons or spin–orbit coupling, but for the values that name the coupling", "program": "dft", "known_error": "In our tests on 150 semiconductors to which it gave 1 to 4 eV, HSE06 missed the measured gap by 0.3 eV on average, and was up to about 1 eV too narrow in ionic ones."}, "notes": ["Coordinates of k are in the reciprocal axes of the conventional cell."], "structure": {"cell": {"a": 16.872, "b": 7.081, "c": 7.336, "beta": 98.01}, "sites": [["Zn", "4e", 0.0646, 0.2329, 0.1554], ["H", "4e", 0.2202, 0.1477, 0.9611], ["H", "4e", 0.3044, 0.4812, 0.041], ["C", "4e", 0.0951, 0.5914, 0.4025], ["C", "4e", 0.1478, 0.5086, 0.941], ["C", "4e", 0.181, 0.6402, 0.4516], ["C", "4e", 0.2051, 0.6712, 0.9713], ["C", "4e", 0.2385, 0.4983, 0.48], ["C", "4e", 0.2851, 0.6269, 0.0236], ["C", "4e", 0.3184, 0.5418, 0.5327], ["C", "4e", 0.3419, 0.7308, 0.5575], ["O", "4e", 0.0492, 0.7271, 0.3477], ["O", "4e", 0.0712, 0.0776, 0.9158], ["O", "4e", 0.1111, 0.0364, 0.572], ["O", "4e", 0.1466, 0.0775, 0.2907], ["Cl", "4e", 0.3878, 0.1375, 0.0695], ["Cl", "4e", 0.4393, 0.7076, 0.132]], "relaxed_in": "r²SCAN+rVV10", "starting_structure": "a measured one from the Crystallography Open Database"}, "values": {"band_gap_eV": 4.0, "gap_type": "direct", "valence_top_at": "zone-boundary point k = (0.5, 0, 0)", "conduction_bottom_at": "zone-boundary point k = (0.5, 0, 0)", "least_direct_gap_eV": 4.0, "band_gap_with_spin_orbit_eV": 4.0}, "ground_state": {"method": "r²SCAN+rVV10", "program": "dft", "energy_above_hull_meV_per_atom": 252, "band_gap_eV": 3.2, "magnetic_order": "none"}, "notes_on_the_results": {"notes": ["The valence bands are as high at Γ, to within 0.01 eV.", "Spin–orbit coupling doesn't change the gap in r²SCAN on this structure, and so is taken not to change HSE06's."]}, "run_times": {"this_property": ["HSE06 single point with band energies (68 atoms, 9 k-points, bands at 7 k-points): 48 s on 32 vCPUs (AMD EPYC).", "r²SCAN single point, 2 runs (68 atoms): 11 s (12 k-points) and 22 s (50 k-points) on 16 vCPUs (AMD EPYC).", "r²SCAN single point with band energies, 2 runs (68 atoms, 12 k-points): 12 s (bands at 5 k-points) and 25 s (bands at 40 k-points) on 16 vCPUs (AMD EPYC).", "r²SCAN+SOC single point with band energies (68 atoms, 12 k-points, with a search for the band edges over many further k-points): 34 s on 16 vCPUs (AMD EPYC).", "Together these used 53 vCPU-minutes.", "Of these, the runs added for a study of the band edges with spin–orbit coupling (methods run: r²SCAN, r²SCAN+SOC) used 28 vCPU-minutes.", "A calculation may also rest on runs that weren't added for it."]}}